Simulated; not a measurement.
{"formula": "VSb3(PO4)6", "space_group": "P1", "property": "phonon spectrum", "method": {"name": "harmonic phonons by finite displacements in r²SCAN+U", "program": "The DFT code for the forces and phonopy 4.13 for the interpolation, with our own scripts for the force constants and sums", "known_error": "In our tests of r²SCAN on magnetic insulators, mostly with a U, the highest optical frequency at Γ, without any longitudinal shift, was typically 1% from the measured one and at worst 35% (17 crystals), and the entropy, which lacks the spins' part, up to 22% too low (4)."}, "notes": ["The force constants are from frozen waves at 8 distinct wavevectors, on a superlattice that is at least 16 Å across.", "The LO–TO splitting is from Born charges and ε∞ found by perturbation theory with PBEsol+U, on the crystal as relaxed in PBEsol+U, with a U of 2.4 eV on V, so the longitudinal modes and the highest frequency are less sure than the rest.", "The optical frequencies at Γ are without the shift of the longitudinal modes.", "The sums over the modes are given whether or not the crystal survives to each temperature, and leave out anharmonicity, thermal expansion and the spins' part.", "An instability between the calculated wavevectors could be missed, as could a weak one to a uniform strain.", "The Debye temperature is that of a Debye spectrum with the same mean frequency, and can lie far from the usual one, which rests on the sound waves.", "The dispersion's lines are in the reciprocal axes of the conventional cell, and run from Γ up to the wave that doubles the primitive cell. A point with * is interpolated, which is least sure for the lowest branches, and can make a real mode imaginary. At ζ = 0 the longitudinal modes have their shift for that direction. Only the lowest and the highest modes are listed, and … stands for the rest.", "Wavevectors q are in the reciprocal axes of the conventional cell.", "The values leave out spin–orbit coupling.", "The remaining notes are on the crystal's structure and ground state.", "In our tests on oxides, the gap in r²SCAN with a U missed measured ones by 0.5 eV on average, and was about as often too wide as too narrow.", "r²SCAN+U can choose the wrong magnetic order, or give one to a crystal that really has none.", "With a U, an order of the d orbitals can distort a crystal far more than it really does."], "caution": "Some of these results are doubtful; see the notes after them.", "values": {"has_imaginary_modes": false, "highest_frequency_cm-1": 1313, "optical_frequencies_at_gamma_cm-1": [79, 81, 110, 114, 120, 125, 131, 132, 153, 155, 166, 168, 169, 171, 174, 180, 191, 196, 201, 206, 217, 220, 233, 237, 238, 241, 245, 263, 270, 273, 278, 289, 298, 310, 315, 320, 330, 330, 346, 351, 360, 362, 365, 368, 374, 392, 393, 415, 416, 423, 444, 445, 446, 455, 463, 463, 467, 539, 542, 551, 552, 554, 567, 582, 582, 585, 600, 601, 602, 608, 629, 631, 651, 652, 656, 940, 942, 966, 968, 987, 994, 995, 1003, 1004, 1009, 1033, 1034, 1043, 1046, 1054, 1063, 1135, 1143, 1153, 1173, 1186, 1190, 1205, 1304], "highest_longitudinal_frequency_at_gamma_cm-1": 1311, "frequencies_at_zone_boundary_cm-1": {"q = (1/2, 1/2, 0)": [55, 75, 76, 89, 92, 94, 106, 108, 119, 122, 138, 140, 149, 154, 158, 172, 178, 181, 186, 193, 206, 211, 215, 217, 230, 235, 238, 241, 244, 248, 251, 262, 265, 269, 274, 283, 319, 329, 335, 339, 346, 346, 349, 355, 360, 367, 374, 385, 395, 406, 410, 415, 424, 428, 448, 453, 457, 459, 464, 467, 543, 550, 552, 561, 564, 569, 577, 585, 587, 590, 596, 597, 625, 628, 638, 640, 653, 657, 950, 953, 968, 970, 977, 986, 1004, 1005, 1009, 1024, 1031, 1043, 1047, 1052, 1058, 1106, 1120, 1140, 1158, 1181, 1197, 1200, 1239, 1306], "q = (1/2, 0, 0)": [59, 70, 77, 89, 92, 95, 106, 107, 120, 123, 138, 141, 148, 155, 157, 171, 180, 182, 186, 196, 206, 209, 215, 218, 226, 233, 237, 239, 245, 248, 253, 262, 265, 268, 274, 283, 321, 328, 332, 341, 344, 347, 350, 354, 360, 365, 376, 386, 394, 406, 412, 414, 424, 429, 448, 453, 457, 460, 464, 467, 542, 549, 553, 559, 568, 568, 577, 584, 587, 591, 596, 597, 626, 628, 637, 639, 652, 658, 950, 952, 966, 971, 978, 987, 1003, 1006, 1008, 1027, 1030, 1042, 1048, 1050, 1058, 1105, 1116, 1150, 1155, 1176, 1196, 1210, 1235, 1305], "q = (0, 1/2, 1/2)": [60, 73, 75, 90, 91, 93, 105, 107, 120, 123, 138, 139, 149, 154, 156, 172, 180, 182, 188, 196, 203, 210, 214, 218, 231, 233, 236, 240, 245, 248, 254, 260, 265, 268, 275, 281, 317, 332, 333, 341, 344, 347, 349, 354, 361, 370, 376, 385, 394, 405, 409, 414, 422, 429, 448, 453, 458, 458, 465, 466, 544, 548, 553, 562, 566, 568, 576, 584, 588, 591, 595, 597, 625, 629, 638, 639, 652, 659, 950, 952, 966, 972, 977, 986, 1003, 1005, 1010, 1026, 1030, 1043, 1046, 1052, 1058, 1106, 1119, 1140, 1164, 1181, 1193, 1200, 1239, 1306], "q = (1/2, 0, 1/2)": [64, 71, 77, 91, 96, 100, 109, 111, 113, 115, 122, 131, 137, 150, 155, 158, 174, 182, 188, 195, 201, 209, 216, 219, 226, 233, 238, 243, 244, 250, 263, 275, 282, 287, 288, 298, 312, 320, 327, 328, 336, 345, 350, 355, 358, 365, 372, 386, 395, 402, 411, 413, 419, 427, 448, 452, 459, 462, 467, 468, 537, 542, 551, 559, 569, 574, 579, 582, 586, 595, 601, 603, 620, 630, 637, 643, 647, 656, 942, 957, 960, 980, 986, 996, 999, 1000, 1012, 1022, 1030, 1039, 1050, 1053, 1058, 1096, 1122, 1130, 1175, 1184, 1201, 1210, 1220, 1308], "q = (0, 1/2, 0)": [64, 70, 78, 91, 96, 99, 109, 111, 113, 116, 120, 130, 138, 152, 154, 156, 176, 180, 186, 196, 204, 209, 214, 216, 226, 232, 238, 244, 249, 250, 265, 278, 279, 285, 289, 298, 313, 321, 325, 328, 335, 345, 352, 354, 357, 365, 374, 387, 395, 401, 409, 413, 418, 427, 448, 452, 459, 462, 467, 469, 537, 542, 551, 559, 568, 572, 581, 583, 586, 596, 601, 602, 620, 631, 638, 642, 648, 655, 942, 957, 961, 977, 986, 995, 1000, 1001, 1011, 1020, 1031, 1042, 1050, 1051, 1058, 1100, 1116, 1134, 1166, 1188, 1203, 1206, 1226, 1307], "q = (1/2, 1/2, 1/2)": [64, 70, 76, 91, 96, 100, 109, 111, 113, 115, 122, 132, 137, 150, 154, 154, 178, 182, 187, 192, 205, 210, 216, 219, 226, 233, 238, 245, 249, 249, 265, 280, 281, 284, 289, 295, 311, 320, 327, 329, 338, 345, 350, 353, 358, 366, 371, 389, 395, 399, 411, 413, 417, 427, 448, 454, 459, 462, 467, 469, 538, 542, 552, 558, 569, 572, 580, 584, 585, 595, 600, 602, 621, 630, 636, 644, 648, 655, 940, 958, 963, 978, 986, 995, 999, 1001, 1012, 1021, 1032, 1041, 1050, 1052, 1057, 1100, 1121, 1132, 1171, 1184, 1197, 1211, 1224, 1307], "q = (0, 0, 1/2)": [67, 73, 74, 88, 90, 106, 106, 109, 114, 115, 132, 142, 142, 166, 170, 173, 180, 184, 186, 192, 194, 203, 210, 219, 224, 228, 230, 236, 238, 254, 265, 266, 270, 277, 280, 281, 323, 324, 335, 337, 346, 349, 353, 354, 359, 365, 367, 388, 390, 401, 412, 414, 426, 437, 444, 445, 463, 464, 464, 476, 547, 550, 552, 558, 560, 569, 577, 581, 589, 590, 590, 592, 637, 638, 640, 642, 646, 648, 951, 952, 961, 962, 985, 987, 991, 1010, 1011, 1033, 1035, 1042, 1045, 1052, 1058, 1098, 1137, 1149, 1156, 1171, 1184, 1195, 1245, 1313]}, "dispersion_cm-1": {"(ζ, 0, 0)": {"ζ = 0": [0, 0, 0, 79, 81, 110, 114, 120, 125, 131, 132, 153, 155, 166, 168, 170, 171, "…", 1173, 1190, 1203, 1236, 1305], "ζ = 1/4*": [45, 52, 67, 76, 86, 97, 114, 119, 124, 133, 135, 138, 144, 148, 163, "…", 1176, 1192, 1206, 1236, 1305], "ζ = 1/2": [59, 70, 77, 89, 92, 95, 106, 107, 120, 123, 138, 141, 148, 155, 157, "…", 1176, 1196, 1210, 1235, 1305]}, "(0, ζ, 0)": {"ζ = 0": [0, 0, 0, 79, 81, 110, 114, 120, 125, 131, 132, 153, 155, 167, 168, 169, 172, "…", 1173, 1187, 1190, 1244, 1306], "ζ = 1/4*": [40, 47, 73, 83, 89, 99, 110, 118, 120, 125, 133, 136, 147, 152, 153, "…", 1173, 1191, 1200, 1240, 1307], "ζ = 1/2": [64, 70, 78, 91, 96, 99, 109, 111, 113, 116, 120, 130, 138, 152, 154, "…", 1188, 1203, 1206, 1226, 1307]}, "(0, 0, ζ)": {"ζ = 0": [0, 0, 0, 79, 81, 110, 114, 120, 125, 131, 132, 153, 155, 167, 169, 169, 172, "…", 1173, 1186, 1197, 1238, 1311], "ζ = 1/4*": [43, 45, 53, 82, 85, 101, 107, 109, 128, 134, 136, 148, 150, 164, 166, "…", 1172, 1184, 1196, 1242, 1312], "ζ = 1/2": [67, 73, 74, 88, 90, 105, 106, 109, 114, 115, 132, 142, 142, 166, 170, "…", 1171, 1184, 1195, 1245, 1313]}}, "density_of_states": {"bin_width_cm-1": 100, "percent_of_modes": [6, 14, 15, 13, 11, 11, 7, 0, 0, 6, 9, 5, 2, 1]}, "mean_frequency_cm-1": 513, "mean_frequency_by_element_cm-1": {"V": 314, "Sb": 245, "P": 651, "O": 520}, "debye_temperature_of_the_mean_frequency_K": 984, "widest_gap_cm-1": 281, "branch_groups": [{"branches": 36, "range_cm-1": [0, 300], "kinetic_energy_percent": {"O": 67, "Sb": 18, "P": 11}}, {"branches": 24, "range_cm-1": [308, 476], "kinetic_energy_percent": {"O": 81}}, {"branches": 18, "range_cm-1": [536, 659], "kinetic_energy_percent": {"O": 59, "P": 35}}, {"branches": 9, "range_cm-1": [940, 1012], "kinetic_energy_percent": {"O": 69, "P": 31}}, {"branches": 6, "range_cm-1": [1019, 1063], "kinetic_energy_percent": {"O": 89}}, {"branches": 8, "range_cm-1": [1089, 1245], "kinetic_energy_percent": {"O": 68, "P": 32}}, {"branches": 1, "range_cm-1": [1304, 1313], "kinetic_energy_percent": {"O": 64, "P": 36}}], "zero_point_energy_meV_per_atom": 95.4, "vibrational_free_energy_meV_per_atom": {"50 K": 95, "100 K": 94, "200 K": 87, "298 K": 74, "600 K": 4, "1000 K": -139}, "vibrational_entropy_J_per_K_mol_atoms": {"50 K": 0.9, "100 K": 3.6, "200 K": 9.8, "298 K": 15.4, "600 K": 28.5, "1000 K": 40.0}, "isochoric_heat_capacity_J_per_K_mol_atoms": {"50 K": 2.1, "100 K": 6.0, "200 K": 12.1, "298 K": 15.8, "600 K": 21.3, "1000 K": 23.4}, "isochoric_specific_heat_at_298_K_J_per_g_K": 0.546, "mean_on_site_force_constant_N_per_m": {"V": 363, "Sb": 628, "P": 1010, "O": 369}, "rms_displacement_along_one_axis_at_298_K_Å": {"V": 0.067, "Sb": 0.062, "P": 0.067, "O": 0.1}, "rms_displacement_along_one_axis_at_0_K_Å": {"V": 0.038, "Sb": 0.03, "P": 0.039, "O": 0.059}, "rms_displacement_by_axis_at_298_K_Å": {"V": {"a": 0.068, "b": 0.068, "c": 0.067}, "Sb": {"a": 0.061, "b": 0.061, "c": 0.062}, "P": {"a": 0.066, "b": 0.066, "c": 0.069}, "O": {"a": 0.097, "b": 0.098, "c": 0.103}}}, "structure": {"cell": {"a": 8.294, "b": 8.297, "c": 8.869, "alpha": 117.85, "beta": 90.01, "gamma": 119.97}, "sites": [["V", "1a", 0, 0, 0], ["Sb", "1a", 0.207, 0.4169, 0.6265], ["Sb", "1a", 0.5064, 0.0146, 0.5234], ["Sb", "1a", 0.7136, 0.4292, 0.1452], ["P", "1a", 0.1026, 0.5003, 0.3243], ["P", "1a", 0.3151, 0.2146, 0.8228], ["P", "1a", 0.3944, 0.2181, 0.3231], ["P", "1a", 0.6065, 0.9228, 0.8233], ["P", "1a", 0.8215, 0.9262, 0.3225], ["P", "1a", 0.8972, 0.5049, 0.8224], ["O", "1a", 0.0174, 0.0939, 0.4777], ["O", "1a", 0.033, 0.4225, 0.7749], ["O", "1a", 0.0559, 0.3007, 0.1537], ["O", "1a", 0.0747, 0.4617, 0.4807], ["O", "1a", 0.1182, 0.1014, 0.8429], ["O", "1a", 0.2429, 0.0915, 0.15], ["O", "1a", 0.3156, 0.6946, 0.3733], ["O", "1a", 0.3365, 0.0354, 0.6746], ["O", "1a", 0.3484, 0.3841, 0.7747], ["O", "1a", 0.3763, 0.0557, 0.3737], ["O", "1a", 0.3811, 0.4014, 0.4774], ["O", "1a", 0.3889, 0.7389, 0.7761], ["O", "1a", 0.4806, 0.3534, 0.9989], ["O", "1a", 0.6022, 0.342, 0.3103], ["O", "1a", 0.6365, 0.9748, 0.6745], ["O", "1a", 0.6433, 0.1258, 0.9992], ["O", "1a", 0.6765, 0.9942, 0.3726], ["O", "1a", 0.6967, 0.3352, 0.6737], ["O", "1a", 0.7372, 0.7055, 0.3097], ["O", "1a", 0.7399, 0.859, 0.8425], ["O", "1a", 0.8481, 0.9055, 0.1501], ["O", "1a", 0.8699, 0.5141, 0.9981], ["O", "1a", 0.9664, 0.5717, 0.3103], ["O", "1a", 0.9825, 0.7221, 0.8435]], "relaxed_in": "r²SCAN+U (U = 1 eV on V)", "starting_structure": "a calculated one from the Alexandria database"}, "ground_state": {"method": "r²SCAN+U", "program": "dft", "energy_above_hull_meV_per_atom": 0, "magnetic_order": "ferromagnetic", "kind_of_order_is_decided_in_this_method": false}, "notes_on_the_results": {"notes": ["The zone's boundary is listed only where a wave doubles the cell. The softest mode there has 59% of its kinetic energy on O, 27% on Sb and 13% on P. O moves furthest.", "The forces are those of its calculated ferromagnetic order at 0 K.", "Its d or f orbitals are ordered, and how its modes split depends on which of their states the search found.", "The remaining notes are on the crystal's structure and ground state.", "The crystal's structure is within 0.1 Å of space group R3.", "The crystal's relaxation began in space group R3 with 34 atoms in the primitive cell, and didn't keep that symmetry.", "The magnetic order is undecided, since the lowest states are too close to rank with confidence. The spins lie 8.3 Å or more apart and hardly couple, so they would be paramagnetic at all but the lowest temperatures."]}, "run_times": {"this_property": ["r²SCAN+U single point, 919 runs (spin-polarised): from 37 s (34 atoms, 4×4×4 k-mesh) to 12 min (68 atoms, 32 k-points) on 16 vCPUs, summing to 55 h.", "PBEsol+U single point, 3 runs (34 atoms, spin-polarised): from 18 s (3×3×3 k-mesh) to 4.6 min (192 k-points) on 16 vCPUs, summing to 5.5 min.", "PBEsol+U search for the lowest filling of the orbitals (34 atoms, 8 k-points, spin-polarised, light settings): 2.7 min on 4 vCPUs (Intel Xeon).", "PBEsol+U relaxation, 3 runs (34 atoms, spin-polarised): from 32 s (48 k-points, 2 steps) to 2.3 min (108 k-points, 2 steps) on 16 vCPUs, summing to 4.5 min.", "PBEsol+U single point with band energies, 2 runs (34 atoms, 108 k-points, spin-polarised): 2.5 min (bands at 37 k-points) and 4.3 min (bands at 197 k-points) on 16 vCPUs (Intel Xeon).", "PBEsol+U DFPT permittivity and Born charges with their ground state (34 atoms, 60 k-points, 96-point k-mesh for the field's response in a reduced basis, spin-polarised): 22 min on 16 vCPUs (Intel Xeon).", "phonopy, phonon spectrum and thermal properties from given force constants (34 atoms): 63 s on 4 vCPUs (Intel Xeon).", "phonopy, phonon density of states from given force constants (34 atoms): 22 s on 4 vCPUs (Intel Xeon).", "phonopy, phonon dispersion from given force constants (34 atoms): 2 s on 4 vCPUs (Intel Xeon).", "Together these used 887 vCPU-hours."]}}